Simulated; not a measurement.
{"formula": "Fe7PtN2", "space_group": "Fm-3m", "property": "magnetocrystalline anisotropy and orbital moments", "method": {"name": "r²SCAN with spin–orbit coupling, by second variation with a local stand-in for r²SCAN's exchange–correlation kernel in the spins' response", "program": "dft", "known_error": "We haven't tested its orbital moments against measurements."}, "notes": ["Orbital moments are means over a site's atoms, within atomic spheres, in second variation, and positive where parallel to the atom's spin.", "The finest k-mesh has 343 points, with 72 empty bands and a smearing of 0.1 eV.", "An element's sites are numbered as they come in the structure.", "The remaining notes are on the crystal's structure and ground state.", "r²SCAN can give a metal moments that are too large, or that the real one lacks, and can choose the wrong order."], "structure": {"cell": {"a": 7.642}, "sites": [["Fe", "4a", 0, 0, 0], ["Fe", "24d", 0, 0.25, 0.25], ["Pt", "4b", 0.5, 0.5, 0.5], ["N", "8c", 0.25, 0.25, 0.25]], "relaxed_in": "r²SCAN", "starting_structure": "a calculated one, made by putting other elements into a structure from the Materials Project or the Crystallography Open Database and relaxing it with the learned potential PET-OMat"}, "values": {"anisotropy_constant_MJ_per_m3": null, "spin_magnetisation_T": 2.04, "orbital_moments_μB": {"spins along a": {"Fe1": 0.058, "Fe2": 0.052, "Pt": 0.108, "N": 0.002}}}, "ground_state": {"method": "r²SCAN", "program": "dft", "energy_above_hull_meV_per_atom": 11, "magnetic_order": "ferromagnetic"}, "notes_on_the_results": {"notes": ["Spin–orbit coupling is added to the collinear state by second variation. In r²SCAN the spin moments within atomic spheres are Fe1 3.12, Fe2 2.57, Pt 0.38, N 0.05 μB.", "The crystal and its order are cubic, so to second order in the coupling no direction is favoured. The fourth-order constant that is left isn't calculated. In a metal it is usually some hundredths of a MJ/m³, but can be much more where an atom has a large orbital moment."]}, "run_times": {"this_property": ["r²SCAN single point with force-theorem magnetic anisotropy (10 atoms, 7×7×7 k-mesh, spin-polarised): 38 s on 4 vCPUs (AMD EPYC)."]}}